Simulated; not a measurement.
{"formula": "FePd6Sb", "space_group": "P4/mmm", "property": "plasma frequency and Fermi velocity", "method": {"name": "r²SCAN", "program": "The DFT code and BoltzTraP2 26.3.1", "known_error": "In our tests on 28 metals, its plasma frequencies missed the measured ones by 13% in the median and were mostly too high, most of all in the magnets Fe and FeSn, at 1.7 and 2.6 times the measured."}, "notes": ["BoltzTraP2 interpolated the bands from 1377 irreducible k-points. The sums over the Fermi surface are at 300 K, without spin–orbit coupling. The plasma frequency is Drude's, unscreened. All electrons are taken to have one mean free path λ, which isn't calculated. Correlations that make electrons heavier are left out.", "These are the figures of the magnetic order that is given, and can change much with that order.", "The remaining notes are on the crystal's structure and ground state.", "r²SCAN puts the magnetic metals Cr, Fe and Co too low in energy beside many of their compounds, so one that has been made can seem unstable, most of all where that element is among its competing phases.", "r²SCAN can give a metal moments that are too large, or that the real one lacks, and can choose the wrong order."], "structure": {"cell": {"a": 3.955, "c": 7.827}, "sites": [["Fe", "1a", 0, 0, 0], ["Pd", "1c", 0.5, 0.5, 0], ["Pd", "1d", 0.5, 0.5, 0.5], ["Pd", "4i", 0, 0.5, 0.2392], ["Sb", "1b", 0, 0, 0.5]], "relaxed_in": "r²SCAN", "starting_structure": "a calculated one from the Alexandria database"}, "values": {"plasma_frequency_eV": 2.47, "rms_fermi_velocity_1e5_m_per_s": 3.23, "resistivity_times_mean_free_path_1e-16_ohm_m2": 28.8, "lowest_plasma_frequency_eV": 2.21, "highest_plasma_frequency_eV": 2.59, "resistivity_times_mean_free_path_along_best_axis_1e-16_ohm_m2": 25.5, "resistivity_times_mean_free_path_along_worst_axis_1e-16_ohm_m2": 38.5}, "ground_state": {"method": "r²SCAN", "program": "dft", "energy_above_hull_meV_per_atom": 29, "magnetic_order": "antiferromagnetic"}, "notes_on_the_results": {"notes": ["The plasma frequency is 2.59 eV in the ab plane and 2.21 along c, with a root mean square of 2.47. On their own k-mesh, these sums have 0.34 states per eV and atom at the Fermi level.", "The resistivity times λ is 25.5 × 10⁻¹⁶ Ω m² in the ab plane and 38.5 along c, with a harmonic mean of 28.8."]}, "run_times": {"this_property": ["r²SCAN single point with band energies, 18 runs (16 atoms, 392 k-points, spin-polarised): from 29 s (bands at 44 k-points) to 77 s (bands at 275 k-points) on 16 vCPUs (AMD EPYC), summing to 17 min.", "BoltzTraP2, band interpolation and Boltzmann transport, 5 runs (16 atoms, 24 bands): from 5 s (44 irreducible k-points) to 27 s (1,377 irreducible k-points) on 4 vCPUs (AMD EPYC), summing to 52 s.", "Together these used 4.7 vCPU-hours."]}}